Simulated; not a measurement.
{"series": "XPS lines: Interstitial O at the interface, for amorphous Ta₂O₅ between electrodes, by the electrode", "what_changes": "the electrode. The atom with the hole differs too, as each member says", "about": "These values are gathered from the members' own records, and the series may have further members that aren't given here. A pair of members is compared in the methods that have both. The methods disagree on it if two put it in opposite orders, each by more than any stated margin, and it's otherwise too close to tell if one is within that margin. Signs are counted likewise. A percentage is null where the mean size is within the margin. Agreement between methods doesn't show that they're right.", "quantities": [{"quantity": "the added atom's O 1s binding energy from the Fermi level, in eV", "methods_and_checks": ["XPS binding energies by ΔSCF in VASP 6.6.1, with plane waves to 420 eV and PAW potentials, in the meta-GGA r²SCAN, the meta-GGA LAK and the GGA PBEsol, each self-consistent. A binding energy is the total energy with one core electron taken from one atom, less the ground state's, with the atoms held. The valence electrons relax about the hole. The hole is spherical and has no spin, and the other core electrons are frozen, so there are no multiplets, spin–orbit splittings, satellites or widths. The structures were relaxed beforehand in our DFT code's r²SCAN. The runs have the one k-point (¼, ¼, 0), 0.2 eV of Gaussian smearing and no spin. The electron goes to the Fermi level, so the cell stays neutral. The hole's periodic images are removed by this study's own model of a Gaussian charge between grounded plates, with the oxide's calculated optical permittivity. The metal's electrons screen the hole, partly on its own atom, whose gain is counted in the bands within about 1 eV of the Fermi level. Holes are made only in the metal and within about 5.5 Å of it, since in so small a cell a further one and its images can pull the oxide's conduction band down to the Fermi level. The defect has the lowest form that a search found near its site, from starts that were built by rule or proposed by learned potentials. It's named as it was built, and its bonds show what it became. Only a few of the added and near atoms have a hole. Most near ones were picked for a bond to an added atom or for the largest change of their potential in our DFT code, so they aren't typical. The Fermi level sets its charge. Its own images are removed by that model too, with the static permittivity and a charge that is fitted to the far atoms' levels. Each binding energy is calculated as a difference from the same line in a gas, and put on an absolute scale by the measured O 1s at 539.9 eV in H₂O (as given in Huang, J. Chem. Theory Comput., 20, 7990, 2024). A shift uses no measured value. Against measurements, this study's HSE06 values (r²SCAN's at metals) were off on average by 0.32 eV (28.4%) in 55 shifts of atoms at interfaces or defects (with the right sign in 50 of the 51 of 0.3 eV or more), 0.33 eV (12.1%) in 16 shifts between layers (with the right sign in 16 of the 16 of 0.3 eV or more) and 0.42 eV (42% of a typical shift of 1 eV) in 38 lines counted from another element's or from a metal's Fermi level. Our marks are 25% with nine right signs in ten for each of the first two groups, and 0.5 eV for the third. By those, the first misses. Without GeO₂'s values, whose miss led us to change Ge's PAW file, the first group was 0.29 eV (26.6%) off, and the first misses. 49 more measured values have no calculated one. A measured peak's assignment to a bonding is itself often inferred, and some were measured on another shell, as Ga's and Ge's 3d. Of the shifts in the first two groups, O's 12 were 0.50 eV (32.1%) off. As a test of the frozen core, HSE06's shifts between gas molecules were set against all-electron ΔSCF in PySCF: O 1s was, on average over 15 shifts, 0.02 eV (1%) off. Each value is one atom's, in one small model, and atoms of one bonding differ by a few tenths of an eV in a glass. The core is frozen but for the hole."], "members": [{"member": "TiN(001) with 5.2 more O per nm²: interstitial O, 1.8 Å into the amorphous Ta₂O₅ from the electrode's outer plane at interface 1: O283, added, with bonds to two Ti and one Ta", "note": "With the defect, 7 bonds beyond the defect's own atoms have formed or broken, so the changes include a rearrangement of the stack.", "r²SCAN": 529.87, "LAK": 529.84, "PBEsol": 530.02}, {"member": "TiN(001) with 5.2 more O per nm²: interstitial O, 1.8 Å into the amorphous Ta₂O₅ from the electrode's outer plane at interface 2: O283, added, with bonds to two Ti", "note": "With the defect, Ti25 lies 2.5 Å from its own site in the clean stack; 7 bonds beyond the defect's own atoms have formed or broken, so the changes include a rearrangement of the stack.", "r²SCAN": 529.45, "LAK": 529.45, "PBEsol": 529.56}], "agreement": {"margin": 0.1, "all methods": {"on_each_member's_sign": {"agree": 2, "disagree": 0}, "on_each_pair's_order": {"agree": 1, "disagree": 0}}, "LAK against r²SCAN": {"on_each_member's_sign": {"agree": 2, "disagree": 0}, "on_each_pair's_order": {"agree": 1, "disagree": 0}, "mean_difference": -0.015, "mean_absolute_difference_as_percent_of_the_mean_size": 0.0, "mean_absolute_difference_in_changes_between_members_as_percent_of_their_mean_size": 7.1}, "PBEsol against r²SCAN": {"on_each_member's_sign": {"agree": 2, "disagree": 0}, "on_each_pair's_order": {"agree": 1, "disagree": 0}, "mean_difference": 0.13, "mean_absolute_difference_as_percent_of_the_mean_size": 0.0, "mean_absolute_difference_in_changes_between_members_as_percent_of_their_mean_size": 9.5}}}, {"quantity": "the change that the defect makes in an atom's Ti 2p binding energy, in eV", "methods_and_checks": ["XPS binding energies by ΔSCF in VASP 6.6.1, with plane waves to 420 eV and PAW potentials, in the meta-GGA r²SCAN, the meta-GGA LAK and the GGA PBEsol, each self-consistent. A binding energy is the total energy with one core electron taken from one atom, less the ground state's, with the atoms held. The valence electrons relax about the hole. The hole is spherical and has no spin, and the other core electrons are frozen, so there are no multiplets, spin–orbit splittings, satellites or widths. The structures were relaxed beforehand in our DFT code's r²SCAN. The runs have the one k-point (¼, ¼, 0), 0.2 eV of Gaussian smearing and no spin. The electron goes to the Fermi level, so the cell stays neutral. The hole's periodic images are removed by this study's own model of a Gaussian charge between grounded plates, with the oxide's calculated optical permittivity. The metal's electrons screen the hole, partly on its own atom, whose gain is counted in the bands within about 1 eV of the Fermi level. Holes are made only in the metal and within about 5.5 Å of it, since in so small a cell a further one and its images can pull the oxide's conduction band down to the Fermi level. The defect has the lowest form that a search found near its site, from starts that were built by rule or proposed by learned potentials. It's named as it was built, and its bonds show what it became. Only a few of the added and near atoms have a hole. Most near ones were picked for a bond to an added atom or for the largest change of their potential in our DFT code, so they aren't typical. The Fermi level sets its charge. Its own images are removed by that model too, with the static permittivity and a charge that is fitted to the far atoms' levels. Each binding energy is calculated as a difference from the same line in a gas, and put on an absolute scale by the measured Ti 2p₃/₂ at 465.4 eV in TiCl₄ (as given in Kahk, Faraday Discuss., 236, 364, 2022). A shift uses no measured value. Against measurements, this study's HSE06 values (r²SCAN's at metals) were off on average by 0.32 eV (28.4%) in 55 shifts of atoms at interfaces or defects (with the right sign in 50 of the 51 of 0.3 eV or more), 0.33 eV (12.1%) in 16 shifts between layers (with the right sign in 16 of the 16 of 0.3 eV or more) and 0.42 eV (42% of a typical shift of 1 eV) in 38 lines counted from another element's or from a metal's Fermi level. Our marks are 25% with nine right signs in ten for each of the first two groups, and 0.5 eV for the third. By those, the first misses. Without GeO₂'s values, whose miss led us to change Ge's PAW file, the first group was 0.29 eV (26.6%) off, and the first misses. 49 more measured values have no calculated one. A measured peak's assignment to a bonding is itself often inferred, and some were measured on another shell, as Ga's and Ge's 3d. As a test of the frozen core, HSE06's shifts between gas molecules were set against all-electron ΔSCF in PySCF: Ti 2p was, in one shift, 0.29 eV (7%) too large. Each value is one atom's, in one small model, and atoms of one bonding differ by a few tenths of an eV in a glass. The core is frozen but for the hole."], "members": [{"member": "TiN(001) with 5.2 more O per nm²: interstitial O, 1.8 Å into the amorphous Ta₂O₅ from the electrode's outer plane at interface 1: Ti119, bonded to the added O, with bonds to three O and two N", "note": "With the defect, 7 bonds beyond the defect's own atoms have formed or broken, so the changes include a rearrangement of the stack.", "r²SCAN": 0.29, "LAK": 0.28, "PBEsol": 0.26}, {"member": "TiN(001) with 5.2 more O per nm²: interstitial O, 1.8 Å into the amorphous Ta₂O₅ from the electrode's outer plane at interface 2: Ti12, bonded to the added O, with bonds to five N and one O", "note": "With the defect, Ti25 lies 2.5 Å from its own site in the clean stack; 7 bonds beyond the defect's own atoms have formed or broken, so the changes include a rearrangement of the stack.", "r²SCAN": 0.51, "LAK": 0.53, "PBEsol": 0.44}, {"member": "TiN(001) with 5.2 more O per nm²: interstitial O, 1.8 Å into the amorphous Ta₂O₅ from the electrode's outer plane at interface 2: Ti25, bonded to the added O, with bonds to four O and one N", "note": "With the defect, Ti25 lies 2.5 Å from its own site in the clean stack; 7 bonds beyond the defect's own atoms have formed or broken, so the changes include a rearrangement of the stack. In r²SCAN, LAK and PBEsol the hole on Ti25 with the defect takes much of an electron from the metal, so its line is a well-screened state's, up to about 1 eV under the poorly screened one.", "r²SCAN": 0.45, "LAK": 0.47, "PBEsol": 0.38}], "agreement": {"margin": 0.1, "all methods": {"on_each_member's_sign": {"agree": 3, "disagree": 0}, "on_each_pair's_order": {"agree": 2, "disagree": 0, "too_close_to_tell": 1}}, "LAK against r²SCAN": {"on_each_member's_sign": {"agree": 3, "disagree": 0}, "on_each_pair's_order": {"agree": 2, "disagree": 0, "too_close_to_tell": 1}, "mean_difference": 0.01, "mean_absolute_difference_as_percent_of_the_mean_size": 4.0, "mean_absolute_difference_in_changes_between_members_as_percent_of_their_mean_size": 13.6}, "PBEsol against r²SCAN": {"on_each_member's_sign": {"agree": 3, "disagree": 0}, "on_each_pair's_order": {"agree": 2, "disagree": 0, "too_close_to_tell": 1}, "mean_difference": -0.0567, "mean_absolute_difference_as_percent_of_the_mean_size": 13.6, "mean_absolute_difference_in_changes_between_members_as_percent_of_their_mean_size": 18.2}}}]}